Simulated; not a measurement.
{"formula": "YAcCu2Ge2", "space_group": "P-3m1", "property": "orbital make-up of the electronic states", "method": {"name": "r²SCAN, with Löwdin's projections of the states", "program": "our DFT code", "known_error": "In our tests on 61 crystals, our DFT code and VASP agreed within 0.05 eV on a centre and 1 point on a share nine times in ten, but another choice of orbitals often changes a share by 10 to 60% of itself, and typically moves a centre by 0.1 eV, or by 0.3 for an early metal's d and 0.7 for a metal's p."}, "notes": ["Our DFT code projects the states on free atoms' orbitals, made orthogonal by Löwdin's method, and our own script averages over energy, so counts and shares are approximate.", "A shell's centre is the mean energy of the middle 80% of its filled states, over all its element's atoms, and its marks are the means around their 10% and 90% points. Its count includes its share of the bonds, so a formally empty shell has one too.", "Energies are from the Fermi level, and states are counted down to −12 eV, or −17 for Y 4d, Ac 6d, Ge 4s and Ge 4p. A shell may have gaps between its marks, so its centre is a mean and needn't be a level. Weight in a distant band can pull a mark far out, and the centre too.", "Densities of states are of both spins, and are converged to about 5%, except beside narrow peaks and in dips. Those at the Fermi level are averaged over about 0.1 eV, so beside a steep edge they take in its tail.", "The rest of the states lies in shells that aren't named, such as most elements' outer s, or in no orbital, as between the atoms. Most metals' empty p shells aren't projected on, so their neighbours' counts and shares take in part of that weight.", "The d shells of Y and Ac are wide enough to take in part of the neighbours' states, so their weight in the filled states and at the Fermi level can be too high.", "The f shell of Ac is empty in the free atom, so its count is mixed in from other states, and its weight in the filled states and at the Fermi level depends much on the projection.", "The values leave out spin–orbit coupling."], "values": {"filled_shells": {"Y 4d": {"electrons_per_atom": 2.0, "centre_eV": -2.8, "lower_mark_eV": -7.5, "upper_mark_eV": -0.7}, "Ac 6d": {"electrons_per_atom": 2.1, "centre_eV": -2.93, "lower_mark_eV": -8.5, "upper_mark_eV": -0.7}, "Ac 5f": {"electrons_per_atom": 0.4, "centre_eV": -3.0, "lower_mark_eV": -8.3, "upper_mark_eV": -0.7}, "Cu 3d": {"electrons_per_atom": 9.7, "centre_eV": -3.38, "lower_mark_eV": -4.0, "upper_mark_eV": -2.5}, "Ge 4s": {"electrons_per_atom": 1.4, "centre_eV": -8.78, "lower_mark_eV": -9.5, "upper_mark_eV": -5.3}, "Ge 4p": {"electrons_per_atom": 3.4, "centre_eV": -2.53, "lower_mark_eV": -4.9, "upper_mark_eV": -0.8}}, "states_at_the_fermi_level_per_eV_per_atom": 0.24, "mean_states_per_eV_per_atom_in_ranges_from_the_fermi_level": {"−1.5 to 0 eV": 0.56, "−0.3 to 0 eV": 0.14, "0 to 0.3 eV": 0.38, "0 to 1.5 eV": 0.43}, "shares_at_the_fermi_level_percent": {"Ac 6d": 44, "Y 4d": 18, "Ge 4p": 18, "Cu 3d": 9, "Ac 5f": 2, "the rest": 8}, "states_at_the_fermi_level_per_eV_per_atom_of_its_element": {"Y 4d": 0.26, "Ac 6d": 0.65, "Ac 5f": 0.03, "Cu 3d": 0.068, "Ge 4s": 0.003, "Ge 4p": 0.13}}, "structure": {"cell": {"a": 4.284, "c": 8.071}, "sites": [["Y", "1a", 0, 0, 0], ["Ac", "1b", 0, 0, 0.5], ["Cu", "2d", "1/3", "2/3", 0.2153], ["Ge", "2d", "1/3", "2/3", 0.7736]], "relaxed_in": "r²SCAN", "starting_structure": "a calculated one from the Alexandria database"}, "ground_state": {"method": "r²SCAN", "program": "our DFT code", "energy_above_hull_meV_per_atom": 0, "magnetic_order": "none"}, "notes_on_the_results": {"notes": ["Within 1.5 eV of the Fermi level the density of states, per eV and atom and averaged over about 0.1 eV, is highest (0.94) at −1.30 eV. It stays above half of that from −2.28 to −0.58 eV, which reaches beyond those 1.5 eV. Within 1.5 eV of the Fermi level it is lowest (0.10) at −0.25 eV."]}, "run_times": {"this_property": ["Our DFT code, r²SCAN single point with density of states (6 atoms, 500 k-points, 2,592-point k-mesh for the density of states): 27 s on 16 vCPUs (Intel Xeon)."]}}